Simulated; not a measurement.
{"formula": "Nb5S8", "space_group": "C2/m", "property": "relaxed structure and formation energy", "method": {"name": "r²SCAN+rVV10", "program": "dft", "known_error": "On layered crystals in our tests, it missed measured formation enthalpies by 0.08 eV per atom and volumes by 1.9% on average. Its competing phases and elements may have used any of our builds. Put on one zero, their energies agreed within 0.13 meV per atom in nine of ten, but about one magnetic run in fifty ended in another state."}, "notes": ["A learned potential took the relaxation's first steps, and DFT finished it. No distortion of lower symmetry was looked for, except any that an order of spins or orbitals brings, so the crystal may be unstable against one.", "The hull is built from a list of measured and predicted phases of these elements, in the same method. Most of those were relaxed by a learned potential and then loosely by DFT, which in a few left the potential's cell as it was.", "In our tests the cohesive energies of 22 transition metals missed by 0.4 eV per atom on average, and a compound carries its elements' errors in proportion.", "The states at the Fermi level are averaged over about 0.1 eV.", "A label such as Nb1 counts that element's sites, in the structure's order.", "The formation energy is relative to bcc Nb and orthorhombic S₈.", "r²SCAN+rVV10 can give a metal moments that are too large, or that the real one lacks, and can choose the wrong order."], "structure": {"cell": {"a": 25.383, "b": 3.305, "c": 5.791, "beta": 102.48}, "sites": [["Nb", "2a", 0, 0, 0], ["Nb", "4i", 0.13, 0, 0.1308], ["Nb", "4i", 0.3708, 0, 0.361], ["S", "4i", 0.0648, 0, 0.7383], ["S", "4i", 0.1924, 0, 0.8612], ["S", "4i", 0.3085, 0, 0.6391], ["S", "4i", 0.4358, 0, 0.7555]], "relaxed_in": "r²SCAN+rVV10", "before_relaxation": {"source": "a guess, made by putting other elements into another crystal's structure, and relaxing or resizing it with learned potentials", "space_group": "C2/m", "cell": {"a": 26.279, "b": 3.301, "c": 5.832, "beta": 101.63}, "sites": [["Nb", "2a", 0, 0, 0], ["Nb", "4i", 0.1244, 0, 0.1243], ["Nb", "4i", 0.3754, 0, 0.3675], ["S", "4i", 0.0624, 0, 0.7367], ["S", "4i", 0.1852, 0, 0.8519], ["S", "4i", 0.316, 0, 0.6507], ["S", "4i", 0.4393, 0, 0.7576]]}}, "values": {"formation_energy_eV_per_atom": -1.305, "energy_above_hull_meV_per_atom": 40, "cohesive_energy_eV_per_atom": 5.8, "band_gap_eV": 0.0, "states_at_fermi_level_per_eV_per_atom": 0.26, "unenhanced_sommerfeld_coefficient_mJ_per_K2_per_mol_of_atoms": 0.62, "density_g_per_cm3": 5.05, "volume_Å3_per_atom": 18.24, "magnetic_order": "antiferromagnetic", "kind_of_order_is_decided_in_this_method": true, "net_moment_μB_per_formula_unit": 0.0, "dimensions_of_bonding": 2, "is_polar": false, "nearest_neighbours_Å": {"Nb–S": 2.45}, "neighbours": {"Nb1": "6 S (2 at 2.47 and 4 at 2.53 Å) and 4 Nb (2 at 3.22 and 2 at 3.31 Å) [NbS₆ octahedron, angles 82 to 98°]", "Nb2": "6 S at 2.45 to 2.54 Å and 7 Nb at 3.22 to 3.38 Å [NbS₆ trigonal prism]", "Nb3": "6 S at 2.46 to 2.51 Å and 6 Nb (2 at 3.29, 2 at 3.31 and 2 at 3.38 Å) [NbS₆ trigonal prism]", "S1": "4 Nb (1 at 2.47, 2 at 2.48 and 1 at 2.51 Å)", "S2 and S3": "3 Nb at 2.45 to 2.49 Å", "S4": "5 Nb (1 at 2.51, 2 at 2.53 and 2 at 2.54 Å)"}, "lowest_mixture_of_other_formulas": [{"formula": "Nb3S5", "space_group": "P1", "share_of_atoms": 0.615, "formation_energy_eV_per_atom": -1.335, "structure_is_from": "the Materials Project"}, {"formula": "Nb2S3", "space_group": "P6_322", "share_of_atoms": 0.385, "formation_energy_eV_per_atom": -1.361, "structure_is_from": "our own calculations"}], "energy_above_that_mixture_meV_per_atom": 40}, "notes_on_the_results": {"notes": ["Through its 6 S, Nb1 shares faces with 2 Nb, edges with 2 Nb, and corners with 12 Nb (Nb–S–Nb 131 to 137°). Through its 6 S, Nb2 shares a face with 1 Nb, edges with 6 Nb, and corners with 2 Nb (Nb–S–Nb 131°). Through its 6 S, Nb3 shares edges with 6 Nb, and corners with 4 Nb (Nb–S–Nb 135 to 137°).", "The strongest bonds, judged by their lengths, form layers, and the shortest contact between those is S–S at 3.44 Å.", "Another structure of this formula, one from the Materials Project in space group P312, lies 29 meV per atom below the crystal. That structure has a formation energy of −1.333 eV per atom and 18.5 Å³ per atom, and is listed with 39 atoms in its primitive cell. On its own mesh of k-points, that structure's gap is zero in r²SCAN+rVV10 (a full calculation may find another magnetic order, and a gap that differs by about 1 eV).", "It has no gap, as the valence and conduction bands overlap, by at least 0.66 eV."]}, "run_times": {"relaxation_and_ground_state": ["The learned potential PET-MAD, first guess at the structure, which DFT may not use (13 atoms): 13 s on 4 vCPUs (AMD EPYC).", "r²SCAN+rVV10 single point (13 atoms, 49 k-points, spin-polarised): 15 s on 4 vCPUs (AMD EPYC).", "r²SCAN+rVV10 single point, 18 runs (light settings): from 6 s (13 atoms, 196 k-points) to 82 s (52 atoms, 60 k-points, spin-polarised) on 16 vCPUs (AMD EPYC), summing to 7.2 min.", "r²SCAN+rVV10 relaxation, 4 runs (spin-polarised): from 31 s (13 atoms, 192 k-points, 8 steps) to 1.9 min (26 atoms, 216 k-points, 5 steps) on 16 vCPUs (AMD EPYC), summing to 4.2 min.", "r²SCAN+rVV10 single point with band energies, 3 runs (26 atoms, 216 k-points, spin-polarised): from 46 s (bands at 15 k-points) to 1.8 min (bands at 272 k-points) on 16 vCPUs (AMD EPYC), summing to 3.5 min.", "Together these used 4.0 vCPU-hours."]}}